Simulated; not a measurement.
{"formula": "LaIn2AlS6", "space_group": "C2/c", "property": "relaxed structure and formation energy", "method": {"name": "r²SCAN+rVV10", "program": "dft"}, "notes": ["A learned potential took the relaxation's first steps, and DFT finished it. No distortion of lower symmetry was looked for, except any that an order of spins or orbitals brings, so the crystal may be unstable against one.", "The hull is built from a list of measured and predicted phases of these elements, in the same method. Most of those were relaxed by a learned potential and then loosely by DFT, which in a few left the potential's cell as it was.", "A label such as S1 counts that element's sites, in the structure's order.", "Our list of phases has no other structure of this formula, so none was compared.", "The gap in r²SCAN+rVV10 is typically 20 to 30% too narrow, by our tests."], "values": {"formation_energy_eV_per_atom": -1.249, "energy_above_hull_meV_per_atom": 106, "cohesive_energy_eV_per_atom": 4.42, "band_gap_eV": 2.39, "gap_is_direct": false, "least_direct_gap_eV": 2.41, "density_g_per_cm3": 3.91, "volume_Å3_per_atom": 24.94, "magnetic_order": "none", "dimensions_of_bonding": 3, "is_polar": false, "nearest_neighbours_Å": {"Al–S": 2.22, "In–S": 2.43, "La–S": 2.89}, "neighbours": {"La": "8 S at 2.89 to 3.15 Å", "In": "4 S at 2.43 to 2.51 Å [InS₄, with angles of 94 to 133°]", "Al": "4 S (2 at 2.22 and 2 at 2.28 Å) [AlS₄, with angles of 100, 104, 107 and 140°]", "S1": "1 Al at 2.28 Å, 1 In at 2.51 Å (Al–S–In 124°) and 2 La at 3.00 and 3.07 Å", "S2": "1 Al at 2.22 Å, 1 In at 2.45 Å (Al–S–In 136°) and 1 La at 2.89 Å", "S3": "2 In at 2.43 and 2.47 Å (107° apart) and 1 La at 3.15 Å"}, "shortest_distances_of_other_pairs_Å": {"La–Al": 3.71, "In–In": 3.93}, "lowest_mixture_of_other_formulas": [{"formula": "In2S3", "space_group": "I4_1/amd", "share_of_atoms": 0.5, "formation_energy_eV_per_atom": -0.772, "structure_is_from": "the Materials Project"}, {"formula": "La3Al5S12", "space_group": "Ia-3d", "share_of_atoms": 0.267, "formation_energy_eV_per_atom": -1.773, "structure_is_from": "Alexandria"}, {"formula": "La9Al5S21", "space_group": "R3", "share_of_atoms": 0.233, "formation_energy_eV_per_atom": -2.127, "structure_is_from": "the Materials Project"}], "energy_above_that_mixture_meV_per_atom": 106}, "structure": {"cell": {"a": 13.05, "b": 11.237, "c": 7.409, "beta": 113.32}, "sites": [["La", "4e", 0, 0.1618, 0.25], ["In", "8f", 0.1805, 0.4411, 0.1888], ["Al", "4e", 0, 0.8214, 0.25], ["S", "8f", 0.1098, 0.0578, 0.6541], ["S", "8f", 0.1264, 0.2459, 0.0313], ["S", "8f", 0.1363, 0.3867, 0.4726]], "relaxed_in": "r²SCAN+rVV10", "before_relaxation": {"source": "a calculated one from the Alexandria database", "space_group": "C2/c", "cell": {"a": 13.332, "b": 11.371, "c": 7.5, "beta": 113.66}, "sites": [["La", "4e", 0, 0.1624, 0.25], ["In", "8f", 0.184, 0.4405, 0.182], ["Al", "4e", 0, 0.8234, 0.25], ["S", "8f", 0.1075, 0.0574, 0.6527], ["S", "8f", 0.1232, 0.244, 0.033], ["S", "8f", 0.1384, 0.3893, 0.4633]]}}, "notes_on_the_results": {"notes": ["Through its 8 S, La shares edges with 2 La, 2 In and 3 Al, and corners with 6 In. Through its 4 S, In shares an edge with 1 La, and corners with 3 La, 2 In (In–S–In 107°) and 2 Al. Through its 4 S, Al shares edges with 3 La, and corners with 4 In.", "The formation energy is relative to double hcp La, fcc In, fcc Al and orthorhombic S₈.", "No moments survive from a start with parallel spins.", "The band gap is indirect, from the zone-boundary point k = (1, 0, 0) to Γ. The least direct gap lies at Γ. Here k is in the reciprocal axes of the conventional cell."], "on_the_method": {"known_error": "On compounds with a large volume per atom in our tests, it missed measured formation enthalpies by 0.06 eV per atom and volumes by 1.7% on average. Its competing phases and elements may have used any of our builds. Put on one zero, their energies agreed within 0.13 meV per atom in nine of ten, but about one magnetic run in fifty ended in another state."}}, "run_times": {"relaxation_and_ground_state": ["The learned potential PET-MAD, first guess at the structure, which DFT may not use (20 atoms): 12 s on 4 vCPUs (AMD EPYC).", "r²SCAN+rVV10 single point, 2 runs (20 atoms): 9 s (24 k-points, spin-polarised) and 9 s (75 k-points) on 16 vCPUs (AMD EPYC).", "r²SCAN+rVV10 relaxation (20 atoms, 24 k-points, 8 steps): 18 s on 16 vCPUs (AMD EPYC).", "r²SCAN+rVV10 single point with band energies, 2 runs (20 atoms, 24 k-points): 6 s (bands at 10 k-points) and 13 s (bands at 67 k-points) on 16 vCPUs (AMD EPYC).", "Together these used 15 vCPU-minutes."]}}